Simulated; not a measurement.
{"formula": "Na2HgNiF7", "space_group": "Imma", "property": "refractive index and optical absorption", "method": {"name": "r²SCAN+U by independent particles, moved to HSE06's gap, without excitons, local fields, phonons or spin–orbit coupling", "program": "dft", "known_error": "We have no test on magnets, and in our tests on 54 other crystals with direct gaps over 1.2 eV, it missed the refractive index measured below the gap by 3% on average."}, "notes": ["The onsets share the error of HSE06's gap. In our tests on 44 magnetic insulators of 3d metals, HSE06 missed the measured gap, mostly an edge of absorption, by 0.7 eV on average, and was usually too wide.", "The remaining notes are on the crystal's structure and ground state.", "In our tests on five chlorides and bromides, the gap in r²SCAN with a U was up to 1.5 eV too narrow. We have tested no fluoride, whose gap may be several eV too narrow.", "r²SCAN+U can choose the wrong magnetic order, or give one to a crystal that really has none."], "caution": "Some of these results are doubtful; see the notes after them.", "structure": {"cell": {"a": 7.795, "b": 10.398, "c": 7.092}, "sites": [["Na", "4a", 0, 0, 0], ["Na", "4c", 0.25, 0.25, 0.25], ["Hg", "4b", 0, 0, 0.5], ["Ni", "4d", 0.25, 0.25, 0.75], ["F", "4e", 0, 0.25, 0.6942], ["F", "8h", 0, 0.1154, 0.2658], ["F", "16j", 0.2245, 0.1284, 0.9312]], "relaxed_in": "r²SCAN+U (U = 2.4 eV on Ni)", "starting_structure": "a guess, made by putting other elements into another crystal's structure, and relaxing or resizing it with learned potentials"}, "values": {"refractive_index_at_long_wavelengths": 1.58, "electronic_permittivity": 2.5, "refractive_index_at_589_nm": 1.61, "refractive_index_at_589_nm_by_polarisation": {"along a": 1.54, "along b": 1.64, "along c": 1.64}, "birefringence_at_long_wavelengths": 0.09, "birefringence_at_589_nm": 0.101, "abbe_number": 27, "onset_of_direct_absorption_at_1_per_μm_eV": 3.48, "onset_above_band_gap_eV": 0.19, "onset_of_direct_absorption_at_10_per_μm_eV": 5.31, "direct_absorption_at_589_nm_per_μm": 0, "efficiency_of_an_ideal_solar_cell_0.5_μm_thick_by_direct_absorption_percent": 1.3}, "ground_state": {"method": "r²SCAN+U", "program": "dft", "energy_above_hull_meV_per_atom": 0, "magnetic_order": "antiferromagnetic"}, "notes_on_the_results": {"notes": ["Every transition is moved up by 1.82 eV, which makes the least direct gap 3.34 eV, as in HSE06. The band gap in HSE06 is 3.29 eV, and without phonons nothing is absorbed between the two.", "The transition across r²SCAN+U's least direct gap is forbidden or nearly so: its Kane energy 2|p|²/m is under 0.01 eV. The first transition at that point whose mean Kane energy is 1 eV or more lies 2.43 eV higher.", "The polarisations' onsets lie close together: their spread, from where one reaches 1 per μm to where all do, is 0.07 eV.", "Up to 10 eV, the mean ε₂, smoothed by 0.1 eV, has 5 peaks, of which the lowest in energy and the most prominent are 0.39 at 3.7 eV, 1.6 at 5.8 eV, 2.1 at 6.8 eV and 2.1 at 9.5 eV.", "The shift exceeds the gap that it corrects, so the strength of the absorption near the edge is uncertain. Where that absorption is strong, the index is uncertain too, even at long wavelengths. In a magnet one shift for all transitions is crude, and those within an ion's own shell, which colour many such crystals, are missing. If p, d or f levels of Hg form a band edge, spin–orbit coupling mixes them, which can brighten a weak or forbidden transition, though not one that parity forbids."]}, "run_times": {"this_property": ["HSE06 single point with band energies (44 atoms, 18 k-points, bands at 7 k-points, spin-polarised): 1.8 min on 32 vCPUs (Intel Xeon).", "r²SCAN+U single point with independent-particle optics (44 atoms, 72 k-points, 36-point k-mesh for the optics, 356 bands, k·p interpolation between the k-points, spin-polarised): 3.3 min on 16 vCPUs (Intel Xeon).", "r²SCAN+U single point with independent-particle optics (44 atoms, 72 k-points, 1 k-point for the optics, 81 empty bands, spin-polarised): 91 s on 16 vCPUs (Intel Xeon).", "Together these used 2.3 vCPU-hours."]}}